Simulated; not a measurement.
{"material": "BiScO₃/KTa₀.₂₅Nb₀.₇₅O₃ on BaTiO₃(001)", "family": "junctions of perovskite oxides", "design": {"substrate": "BaTiO3", "face": "001", "first": "BiScO3", "second": "KTa0.25Nb0.75O3"}, "junction": "BiScO₃/KTa₀.₂₅Nb₀.₇₅O₃ on BaTiO₃(001)", "structure": "perovskite", "substrate": "BaTiO₃", "face": "(001)", "method": {"program": "dft", "version": "0.2.0 for most permittivities and relaxations of superlattices", "settings": "PAW at 520 eV. Each layer is relaxed in r²SCAN as a strained bulk crystal. Its band edges are those of a dielectric-dependent hybrid, which is PBE0 with its share of exact exchange set once to the inverse of the layer's electronic permittivity in r²SCAN. r²SCAN adds the shifts from a finer k-mesh and from spin–orbit coupling. The potentials at the atoms of an r²SCAN superlattice line up the two layers, whose middles are held while the interfaces relax, and the barriers are the mean of its two interfaces'."}, "check_against_measurements": {"summary": "The barrier for holes was compared with five measured junctions (Schafranek et al., 2011; Treske et al., 2015; Baniecki et al., 2017; Kim et al., 2019; Hoffmann et al., 2026), which are too few for a verdict. Two of the five are photoemission values that their authors think 0.3 and 0.4 eV too small, and two more junctions were left out since laboratories disagree. Its mean error was 0.58 eV in a value, more than the measured values' mean size of 0.34 eV, and 0.43 eV in a change between two junctions, which beats predicting no change (0.73 eV) only through one of the five. Two barriers calculated as 1.1 eV were measured as 0.16 and 0.30 eV, and one calculated as −0.54 eV as 0.15 eV. HSE06, which hadn't been chosen beforehand, did better on the same five, with 0.37 eV in a value and 0.16 eV in a change. The barrier for electrons did worse than predicting no change, with a mean error of 1.2 eV on six junctions, whose values were derived from valence offsets and gaps, or from tunnelling fits that their authors call underestimates (Kim et al., 2017 and 2019; Cho et al., 2021). Alloys and the gaps are unchecked.", "properties": {"barrier for holes": {"bar": "missed, with too few cases, an error in a change of 0.43 eV, against a bar of 0.35 and 0.73 for predicting no change, and an error in a value of 0.58 eV, against a bar of 0.17", "least_change_taken_as_resolved": "0.75 eV"}}, "failed": {"barrier for electrons": "an error in a change of 0.83 eV, against a bar of 0.13 and 0.27 for predicting no change"}}, "warnings": "An alloy is one small ordered cell, the interfaces are undoped, and the atoms don't vibrate. Whether a layer could be grown, or would relax its strain, separate or take another structure, is untested. Each bulk layer keeps a centre of inversion, so a ferroelectric is calculated unpolarised. The superlattice's free planes can polarise. In five junctions with a titanate, barring their moves in the plane changed the r²SCAN line-up by up to 0.05 eV. Relaxed in the DFT code's r²SCAN, eleven alloys' lattice constants lay from 0.1% below to 0.8% above the interpolated ones, so an alloy's strains can be out by that much. Two B cations in equal amounts are in rock-salt order, whose gap may be far from a random alloy's. The layers share an AO plane at one interface and a BO₂ plane at the other, and the barriers are the mean of the two. Those planes leave no charge even where the cations' valences differ, so any electron gas is left out.", "definitions": "The barrier for electrons is the second layer's conduction edge less the first's, and that for holes is the first's valence edge less the second's. Of the four methods, the last is the result, and the only one that the check against measurements speaks of. The substrate only sets the lattice in the plane. Strain is positive under tension, against a lattice that in an alloy is interpolated linearly between calculated ones.", "barriers_from_the_first_layer_into_the_second_eV": {"r²SCAN": {"electrons": -1.776, "holes": 0.495}, "HSE06": {"electrons": -1.786, "holes": 0.756}, "dielectric-dependent hybrid": {"electrons": -1.706, "holes": 0.735}, "that hybrid with spin–orbit coupling": {"electrons": -1.204, "holes": 0.703}}, "calculated_alignment": "staggered (type II)", "layers": [{"material": "BiScO₃", "is_an_ordered_model_of_an_alloy": false, "strains_along_the_cell_vectors_in_the_plane_percent": [-0.84, -0.84], "principal_strains_in_the_plane_percent": [-0.84, -0.84], "strain_along_the_growth_percent": 0.58, "mean_bonds_A": {"Sc–O": 2.113}, "mean_B_O_B_angles_degrees": {"in the plane": 143.4, "across the plane": 143.8}, "electronic_permittivity_r2scan": 6.05, "share_of_exact_exchange": 0.165, "orbitals_of_the_edges_r2scan": {"valence": {"O 2p": 0.785, "Sc 4s": 0.006, "Sc 3d": 0.022, "Bi 6s": 0.16, "Bi 6p": 0.022}, "conduction": {"O 2s": 0.133, "O 2p": 0.114, "Sc 3s": 0.006, "Sc 4s": 0.013, "Sc 3d": 0.216, "Bi 6p": 0.518}}, "gap_eV": {"r²SCAN": 3.274, "HSE06": 3.911, "dielectric-dependent hybrid": 4.013, "that hybrid with spin–orbit coupling": 3.52}, "structure_before_relaxing_A": {"symbols": ["O", "O", "O", "O", "O", "O", "O", "O", "O", "O", "O", "O", "Sc", "Sc", "Sc", "Sc", "Bi", "Bi", "Bi", "Bi"], "cell": [[5.649, 0.0, 0.0], [0.0, 5.649, 0.0], [0.0, 0.0, 8.098007]], "positions": [[1.271025, 1.553475, -0.202445], [4.095525, 1.271025, 0.202445], [1.553475, 4.377975, -0.202445], [4.377975, 4.095525, 0.202445], [0.282458, 0.0, 2.024502], [2.542042, 2.8245, 2.024502], [1.271025, 1.553475, 4.251448], [4.095525, 1.271025, 3.846559], [1.553475, 4.377975, 4.251448], [4.377975, 4.095525, 3.846559], [-0.282458, 0.0, 6.073505], [3.106958, 2.8245, 6.073505], [0.0, 0.0, 0.0], [2.8245, 2.8245, 0.0], [0.0, 0.0, 4.049004], [2.8245, 2.8245, 4.049004], [2.8245, 0.0, 2.024502], [0.0, 2.8245, 2.024502], [2.8245, 0.0, 6.073505], [0.0, 2.8245, 6.073505]]}, "structure_after_relaxing_A": {"symbols": ["O", "O", "O", "O", "O", "O", "O", "O", "O", "O", "O", "O", "Sc", "Sc", "Sc", "Sc", "Bi", "Bi", "Bi", "Bi"], "cell": [[5.649, 0.0, 0.0], [0.0, 5.649, 0.0], [0.0, 0.0, 8.104073]], "positions": [[1.061845, 1.74207, 7.651536], [3.886345, 1.08243, 0.452537], [1.762655, 4.56657, 7.651536], [4.587155, 3.90693, 0.452537], [0.640584, 0.169481, 2.026018], [2.183916, 2.993981, 2.026018], [1.061845, 1.74207, 4.504574], [3.886345, 1.08243, 3.599499], [1.762655, 4.56657, 4.504574], [4.587155, 3.90693, 3.599499], [5.008416, -0.169481, 6.078055], [3.465084, 2.655019, 6.078055], [0.0, 0.0, 0.0], [2.8245, 2.8245, 0.0], [0.0, 0.0, 4.052036], [2.8245, 2.8245, 4.052036], [2.87281, -0.202449, 2.026018], [-0.04831, 2.622051, 2.026018], [2.77619, 0.202449, 6.078055], [0.04831, 3.026949, 6.078055]]}}, {"material": "KTa₀.₂₅Nb₀.₇₅O₃", "is_an_ordered_model_of_an_alloy": true, "strains_along_the_cell_vectors_in_the_plane_percent": [0.0, 0.0], "principal_strains_in_the_plane_percent": [0.0, 0.0], "strain_along_the_growth_percent": 0.01, "mean_bonds_A": {"Ta–O": 1.996, "Nb–O": 1.998}, "mean_B_O_B_angles_degrees": {"in the plane": 180.0, "across the plane": 180.0}, "electronic_permittivity_r2scan": 5.52, "share_of_exact_exchange": 0.181, "orbitals_of_the_edges_r2scan": {"valence": {"O 2p": 1.0}, "conduction": {"Ta 5d": 0.015, "Nb 4d": 0.985}}, "gap_eV": {"r²SCAN": 1.993, "HSE06": 2.881, "dielectric-dependent hybrid": 3.043, "that hybrid with spin–orbit coupling": 3.019}, "structure_before_relaxing_A": {"symbols": ["O", "O", "O", "O", "O", "O", "O", "O", "O", "O", "O", "O", "Ta", "Nb", "Nb", "Nb", "K", "K", "K", "K"], "cell": [[5.649, 0.0, 0.0], [0.0, 5.649, 0.0], [0.0, 0.0, 7.989]], "positions": [[1.271025, 1.553475, -0.199722], [4.095525, 1.271025, 0.199722], [1.553475, 4.377975, -0.199722], [4.377975, 4.095525, 0.199722], [0.282454, 0.0, 1.99725], [2.542046, 2.8245, 1.99725], [1.271025, 1.553475, 4.194222], [4.095525, 1.271025, 3.794778], [1.553475, 4.377975, 4.194222], [4.377975, 4.095525, 3.794778], [-0.282454, 0.0, 5.99175], [3.106954, 2.8245, 5.99175], [0.0, 0.0, 0.0], [2.8245, 2.8245, 0.0], [0.0, 0.0, 3.9945], [2.8245, 2.8245, 3.9945], [2.8245, 0.0, 1.99725], [0.0, 2.8245, 1.99725], [2.8245, 0.0, 5.99175], [0.0, 2.8245, 5.99175]]}, "structure_after_relaxing_A": {"symbols": ["O", "O", "O", "O", "O", "O", "O", "O", "O", "O", "O", "O", "Ta", "Nb", "Nb", "Nb", "K", "K", "K", "K"], "cell": [[5.649, 0.0, 0.0], [0.0, 5.649, 0.0], [1.2e-05, -1e-05, 7.989655]], "positions": [[1.411069, 1.411091, 7.989617], [4.237901, 1.411053, 4.5e-05], [1.41111, 4.237938, 7.98961], [4.237943, 4.2379, 3.8e-05], [9.9e-05, -1.1e-05, 1.995742], [2.8244, 2.824479, 1.997378], [1.412139, 1.412164, 3.994866], [4.236888, 1.412089, 3.99478], [1.412124, 4.236901, 3.994874], [4.236873, 4.236826, 3.994789], [5.648913, 1e-06, 5.993912], [2.824611, 2.824512, 5.992277], [-0.0, 0.0, 0.0], [2.8245, 2.8245, 0.0], [6e-06, -5e-06, 3.994827], [2.824506, 2.824495, 3.994827], [2.824536, -2.1e-05, 2.000396], [-2.4e-05, 2.824503, 2.000387], [2.824476, 1.1e-05, 5.989259], [3.6e-05, 2.824488, 5.989268]]}}], "superlattice": {"thicknesses_A": {"BiScO₃": 22.3, "KTa₀.₂₅Nb₀.₇₅O₃": 26.0}, "atoms_held": [1, 3, 6, 8, 11, 14, 17, 20, 23, 26, 29, 31, 34, 36, 39, 42, 45, 48, 51, 53, 56, 59, 63, 66, 70, 73, 76, 79, 82, 85, 89, 92, 95, 98, 102, 105, 108, 111, 115, 118], "structure_before_relaxing_A": {"symbols": ["O", "O", "O", "O", "O", "O", "O", "O", "O", "O", "O", "O", "O", "O", "O", "O", "O", "O", "O", "O", "O", "O", "O", "O", "O", "O", "O", "O", "O", "O", "O", "O", "O", "Sc", "Sc", "Sc", "Sc", "Sc", "Sc", "Sc", "Sc", "Sc", "Sc", "Sc", "Bi", "Bi", "Bi", "Bi", "Bi", "Bi", "Bi", "Bi", "Bi", "Bi", "Bi", "O", "O", "O", "O", "O", "O", "O", "O", "O", "O", "O", "O", "O", "O", "O", "O", "O", "O", "O", "O", "O", "O", "O", "O", "O", "O", "O", "O", "O", "O", "O", "O", "O", "O", "O", "O", "O", "O", "O", "Ta", "Ta", "Ta", "Nb", "Nb", "Nb", "Nb", "Nb", "Nb", "Nb", "Nb", "Nb", "Nb", "K", "K", "K", "K", "K", "K", "K", "K", "K", "K", "K", "K", "K"], "cell": [[5.649, 0.0, 0.0], [0.0, 5.649, 0.0], [3.9e-05, -3.3e-05, 48.252579]], "positions": [[1.061884, 1.742038, 47.800043], [1.061845, 1.74207, 7.651536], [1.061845, 1.74207, 15.755609], [3.886345, 1.08243, 8.55661], [3.886345, 1.08243, 16.660683], [1.762694, 4.566538, 47.800043], [1.762655, 4.56657, 7.651536], [1.762655, 4.56657, 15.755609], [4.587155, 3.90693, 8.55661], [4.587155, 3.90693, 16.660683], [0.640584, 0.169481, 2.026018], [0.640584, 0.169481, 10.130091], [0.640584, 0.169481, 18.234164], [2.183916, 2.993981, 2.026018], [2.183916, 2.993981, 10.130091], [2.183916, 2.993981, 18.234164], [1.061845, 1.74207, 4.504574], [1.061845, 1.74207, 12.608647], [1.061845, 1.74207, 20.71272], [3.886345, 1.08243, 3.599499], [3.886345, 1.08243, 11.703572], [3.886345, 1.08243, 19.807645], [1.762655, 4.56657, 4.504574], [1.762655, 4.56657, 12.608647], [1.762655, 4.56657, 20.71272], [4.587155, 3.90693, 3.599499], [4.587155, 3.90693, 11.703572], [4.587155, 3.90693, 19.807645], [5.008416, 5.479519, 6.078055], [5.008416, 5.479519, 14.182128], [3.465084, 2.655019, 6.078055], [3.465084, 2.655019, 14.182128], [3.465084, 2.655019, 22.286201], [-0.0, -0.0, 0.0], [5.649, -0.0, 8.104073], [5.649, -0.0, 16.208146], [2.8245, 2.8245, 8.104073], [2.8245, 2.8245, 16.208146], [5.649, -0.0, 4.052036], [5.649, -0.0, 12.156109], [5.649, -0.0, 20.260182], [2.8245, 2.8245, 4.052036], [2.8245, 2.8245, 12.156109], [2.8245, 2.8245, 20.260182], [2.87281, 5.446551, 2.026018], [2.87281, 5.446551, 10.130091], [2.87281, 5.446551, 18.234164], [5.60069, 2.622051, 2.026018], [5.60069, 2.622051, 10.130091], [5.60069, 2.622051, 18.234164], [2.77619, 0.202449, 6.078055], [2.77619, 0.202449, 14.182128], [0.04831, 3.026949, 6.078055], [0.04831, 3.026949, 14.182128], [0.04831, 3.026949, 22.286201], [1.41106, 1.411098, 24.283577], [1.411072, 1.411088, 32.273232], [1.411084, 1.411078, 40.262887], [4.237904, 1.41105, 24.28366], [4.237916, 1.41104, 32.273315], [4.237928, 1.41103, 40.26297], [4.237901, 1.411053, 4.5e-05], [1.411101, 4.237945, 24.28357], [1.411113, 4.237935, 32.273225], [1.411125, 4.237925, 40.26288], [4.237946, 4.237897, 24.283653], [4.237958, 4.237887, 32.273308], [4.23797, 4.237877, 40.262963], [4.237943, 4.2379, 3.8e-05], [0.000102, -1.4e-05, 26.279357], [0.000114, 5.648976, 34.269012], [0.000126, 5.648966, 42.258667], [2.824403, 2.824476, 26.280993], [2.824415, 2.824466, 34.270648], [2.824427, 2.824456, 42.260303], [1.412142, 1.412161, 28.278481], [1.412154, 1.412151, 36.268136], [1.412166, 1.412141, 44.257791], [4.236891, 1.412086, 28.278395], [4.236903, 1.412076, 36.26805], [4.236915, 1.412066, 44.257705], [1.412127, 4.236898, 28.278489], [1.412139, 4.236888, 36.268144], [1.412151, 4.236878, 44.257799], [4.236876, 4.236823, 28.278404], [4.236888, 4.236813, 36.268059], [4.2369, 4.236803, 44.257714], [5.648904, 8e-06, 22.287872], [5.648916, -2e-06, 30.277527], [5.648928, -1.2e-05, 38.267182], [5.64894, -2.2e-05, 46.256837], [2.824614, 2.824509, 30.275892], [2.824626, 2.824499, 38.265547], [2.824638, 2.824489, 46.255202], [5.649003, -3e-06, 24.283615], [5.649015, -1.3e-05, 32.27327], [5.649027, -2.3e-05, 40.262925], [2.824503, 2.824497, 24.283615], [2.824515, 2.824487, 32.27327], [2.824527, 2.824477, 40.262925], [2.8245, 2.8245, 0.0], [5.649009, -8e-06, 28.278442], [5.649021, -1.8e-05, 36.268097], [5.649033, -2.8e-05, 44.257752], [2.824509, 2.824492, 28.278442], [2.824521, 2.824482, 36.268097], [2.824533, 2.824472, 44.257752], [2.824539, 5.648976, 26.284011], [2.824551, 5.648966, 34.273666], [2.824563, 5.648956, 42.263321], [5.648979, 2.8245, 26.284002], [5.648991, 2.82449, 34.273657], [5.649003, 2.82448, 42.263312], [2.824467, 1.8e-05, 22.283219], [2.824479, 8e-06, 30.272874], [2.824491, -2e-06, 38.262529], [2.824503, -1.2e-05, 46.252184], [3.9e-05, 2.824485, 30.272883], [5.1e-05, 2.824475, 38.262538], [6.3e-05, 2.824465, 46.252193]]}, "structure_after_relaxing_A": {"symbols": ["O", "O", "O", "O", "O", "O", "O", "O", "O", "O", "O", "O", "O", "O", "O", "O", "O", "O", "O", "O", "O", "O", "O", "O", "O", "O", "O", "O", "O", "O", "O", "O", "O", "Sc", "Sc", "Sc", "Sc", "Sc", "Sc", "Sc", "Sc", "Sc", "Sc", "Sc", "Bi", "Bi", "Bi", "Bi", "Bi", "Bi", "Bi", "Bi", "Bi", "Bi", "Bi", "O", "O", "O", "O", "O", "O", "O", "O", "O", "O", "O", "O", "O", "O", "O", "O", "O", "O", "O", "O", "O", "O", "O", "O", "O", "O", "O", "O", "O", "O", "O", "O", "O", "O", "O", "O", "O", "O", "O", "Ta", "Ta", "Ta", "Nb", "Nb", "Nb", "Nb", "Nb", "Nb", "Nb", "Nb", "Nb", "Nb", "K", "K", "K", "K", "K", "K", "K", "K", "K", "K", "K", "K", "K"], "cell": [[5.649, 0.0, 0.0], [0.0, 5.649, 0.0], [3.9e-05, -3.3e-05, 48.252579]], "positions": [[1.272368, 1.663872, 48.192857], [1.061845, 1.74207, 7.651536], [1.038731, 1.760896, 15.763247], [3.886345, 1.08243, 8.55661], [3.856202, 1.06148, 16.617708], [1.773107, 4.49136, 48.227611], [1.762655, 4.56657, 7.651536], [1.756318, 4.575181, 15.764442], [4.587155, 3.90693, 8.55661], [4.532077, 3.957172, 16.67292], [0.556681, 0.127875, 2.081189], [0.640584, 0.169481, 10.130091], [0.625831, 0.221062, 18.193505], [2.354914, 3.047457, 2.072866], [2.183916, 2.993981, 10.130091], [2.252874, 2.940478, 18.195545], [1.119073, 1.73276, 4.538906], [1.061845, 1.74207, 12.608647], [1.007196, 1.762458, 20.393811], [4.057544, 1.216413, 3.542276], [3.886345, 1.08243, 11.703572], [3.91748, 1.058095, 19.745929], [1.83905, 4.616129, 4.442803], [1.762655, 4.56657, 12.608647], [1.552149, 4.359526, 20.581501], [4.613927, 3.907741, 3.688848], [4.587155, 3.90693, 11.703572], [4.56782, 3.870624, 20.014272], [5.009709, 5.48761, 6.09716], [5.008416, 5.479519, 14.182128], [3.480601, 2.650265, 6.109258], [3.465084, 2.655019, 14.182128], [2.700297, 2.755511, 22.361399], [0.021149, -0.050875, 0.033927], [5.649, 0.0, 8.104073], [5.633279, -0.01219, 16.184209], [2.8245, 2.8245, 8.104073], [2.852617, 2.83512, 16.189434], [5.638152, 0.00219, 4.077624], [5.649, 0.0, 12.156109], [5.649325, -0.009322, 20.239848], [2.85596, 2.810607, 4.088596], [2.8245, 2.8245, 12.156109], [2.881777, 2.760759, 20.187661], [2.718029, 5.302302, 2.000369], [2.87281, 5.446551, 10.130091], [2.896845, 5.44539, 18.149164], [5.45599, 2.552628, 2.086959], [5.60069, 2.622051, 10.130091], [5.720879, 2.546508, 18.29816], [2.766083, 0.200295, 6.10052], [2.77619, 0.202449, 14.182128], [0.040824, 3.019283, 6.069202], [0.04831, 3.026949, 14.182128], [0.461983, 3.122123, 22.006222], [1.361773, 1.426618, 24.314277], [1.411072, 1.411088, 32.273232], [1.443475, 1.419349, 40.249309], [4.200074, 1.414919, 24.358185], [4.237916, 1.41104, 32.273315], [4.261848, 1.425363, 40.262605], [4.055199, 1.327231, 0.420322], [1.355526, 4.232508, 24.242965], [1.411113, 4.237935, 32.273225], [1.445041, 4.24206, 40.250751], [4.190359, 4.248778, 24.344238], [4.237958, 4.237887, 32.273308], [4.260823, 4.236687, 40.265044], [4.424039, 3.997734, 0.466066], [0.004511, -0.014479, 26.312659], [0.000114, 5.648976, 34.269012], [0.023992, 5.656612, 42.235591], [2.78336, 2.839201, 26.30555], [2.824415, 2.824466, 34.270648], [2.804191, 2.826034, 42.259895], [1.43457, 1.417419, 28.304357], [1.412154, 1.412151, 36.268136], [1.398529, 1.425167, 44.295375], [4.256645, 1.417976, 28.283325], [4.236903, 1.412076, 36.26805], [4.213835, 1.4308, 44.217242], [1.435587, 4.23965, 28.310531], [1.412139, 4.236888, 36.268144], [1.397003, 4.233816, 44.284912], [4.255081, 4.238437, 28.297084], [4.236888, 4.236813, 36.268059], [4.204352, 4.24311, 44.20585], [5.522265, -0.037261, 22.36095], [5.650857, 0.003443, 30.288786], [5.648928, -1.2e-05, 38.267182], [5.548346, -0.018154, 46.200025], [2.83531, 2.823364, 30.287912], [2.824626, 2.824499, 38.265547], [2.958934, 2.833068, 46.302753], [5.715758, 0.05621, 24.288516], [5.649015, -1.3e-05, 32.27327], [5.583684, -0.006815, 40.28947], [2.941798, 2.851719, 24.341198], [2.824515, 2.824487, 32.27327], [2.757981, 2.817495, 40.22341], [2.758469, 2.782496, -0.054778], [5.517536, 0.004481, 28.283808], [5.649021, -1.8e-05, 36.268097], [5.765466, 0.008191, 44.316614], [2.69339, 2.830425, 28.309854], [2.824521, 2.824482, 36.268097], [2.94535, 2.836086, 44.179385], [2.79332, 5.659318, 26.315799], [2.824551, 5.648966, 34.273666], [2.834167, 5.653167, 42.247092], [5.645101, 2.843925, 26.310081], [5.648991, 2.82449, 34.273657], [5.670626, 2.826668, 42.249154], [2.886356, 0.063683, 22.310348], [2.79329, 0.002398, 30.293668], [2.824491, -2e-06, 38.262529], [2.866571, 0.027718, 46.206301], [-0.033919, 2.826037, 30.292381], [5.1e-05, 2.824475, 38.262538], [0.020495, 2.845723, 46.22388]]}}, "run_times": ["r²SCAN relaxation of a strained layer in the DFT code, 4 runs (20 atoms): 45 to 90 s each on 16 vCPUs (Intel Xeon).", "r²SCAN bands and permittivity of a strained layer in the DFT code, 2 runs (20 atoms): 150 to 174 s each on 16 vCPUs (Intel Xeon).", "r²SCAN, HSE06, dielectric-dependent hybrid and spin–orbit levels of a strained layer in the DFT code, 2 runs (20 atoms): 222 to 380 s each on 16 vCPUs (Intel Xeon).", "r²SCAN relaxation of the superlattice (120 atoms): 824 s on 16 vCPUs (Intel Xeon)."]}